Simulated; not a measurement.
{"formula": "Zr4O5N2", "space_group": "I4cm", "property": "lattice thermal conductivity", "of": {"temperature_K": 600}, "method": {"name": "the phonons' Boltzmann equation with three-phonon, four-phonon and isotope scattering, and wave-like tunnelling between branches, on forces from r²SCAN", "program": "The DFT code, phono3py 4.13 and FourPhonon 1.3, with our own scripts for the force constants", "known_error": "In our test of r²SCAN near 300 K on 7 crystals with such strongly damped phonons, it was typically a factor of 1.4 from the measured value, and mostly too low."}, "notes": ["The crystal is taken as perfectly ordered, and any mixing of its elements on one kind of site, as in a solid solution, would usually lower the conductivity, and greatly if their masses differ widely.", "The conductivity is a mean over directions, for the perfect lattice as it is at 0 K, whether or not that survives to this temperature.", "The force constants were fitted to the forces in 36 randomly displaced supercells, with Born charges found by perturbation theory with r²SCAN.", "The strongest bonds set the cubic forces' share, which says little of a loosely held atom.", "The carriers' medians are weighted by the heat that each mode carries, and that of the free path needn't be the product of the other two. These medians follow whichever modes still carry the heat, so more scattering can raise them.", "Branches are counted from the lowest at each wavevector.", "The phonons' mesh has 250 wavevectors, and a listed mode's share of the heat is that of all its equivalent wavevectors together. The modes nearest Γ also stand for the longer waves that the mesh misses, so their shares, and those of the lowest frequencies, depend on the mesh.", "Tunnelling between branches is in the conductivity, and is left out of the shares of the heat and of the medians.", "An element's sites are numbered in the order in which the structure lists them.", "Wavevectors q are in the reciprocal axes of the conventional cell.", "The remaining notes are on the crystal's structure and ground state.", "The gap in r²SCAN is typically 20 to 30% too narrow, by our tests."], "caution": "Some of these results are doubtful; see the notes after them.", "structure": {"cell": {"a": 10.21, "c": 10.089}, "sites": [["Zr", "4a", 0, 0, 0], ["Zr", "4b", 0.5, 0, 0.0346], ["Zr", "8c", 0.229, 0.729, 0.0233], ["Zr", "16d", 0.0297, 0.2443, 0.2508], ["O", "8c", 0.122, 0.622, 0.1802], ["O", "16d", 0.1036, 0.137, 0.6262], ["O", "16d", 0.1169, 0.1495, 0.8808], ["N", "8c", 0.1105, 0.6105, 0.8914], ["N", "8c", 0.1365, 0.6365, 0.6127]], "relaxed_in": "r²SCAN", "starting_structure": "a calculated one from the Materials Project"}, "values": {"conductivity_W_per_m_K": 3.8, "conductivity_by_axis_W_per_m_K": {"a": 3.7, "b": 3.7, "c": 4.0}, "isotopically_pure_conductivity_W_per_m_K": 3.8, "conductivity_in_100_nm_grains_W_per_m_K": 3.0, "conductivity_by_axis_within_one_100_nm_grain_W_per_m_K": {"a": 2.9, "b": 2.9, "c": 3.1}, "frequency_below_which_heat_is_carried_in_100_nm_grains_cm-1": {"50%": 72, "90%": 243}, "percent_of_heat_by_the_lowest_three_branches_in_100_nm_grains": 75, "lattice_thermal_diffusivity_mm2_per_s": 1.2, "isochoric_heat_capacity_MJ_per_m3_K": 3.2, "heat_carriers": {"median_free_path_nm": 35, "median_speed_km_per_s": 4.4, "median_lifetime_ps": 5.2, "percent_of_heat_capacity_that_carries_half_the_heat": 0.2}, "frequency_below_which_heat_is_carried_cm-1": {"50%": 64, "90%": 197}, "percent_of_heat_by_frequency_cm-1": {"0 to 50": 26, "50 to 100": 52, "100 to 150": 10, "150 to 200": 3, "200 to 250": 3, "250 to 300": 1, "300 to 350": 1, "over 350": 4}, "percent_of_heat_by_branch": {"1": 19, "2": 35, "3": 29, "4": 1, "5": 1, "6": 1, "7 to 132": 14}, "modes_that_carry_the_most_heat": [{"branch": 2, "at": "q = (1/5, 0, 1/5)", "equivalent_wavevectors": 8, "frequency_cm-1": 46, "speed_km_per_s": 4.7, "lifetime_ps": 27, "percent_of_heat": 9.6}, {"branch": 3, "at": "q = (1/5, 0, 0)", "equivalent_wavevectors": 4, "frequency_cm-1": 55, "speed_km_per_s": 8.4, "lifetime_ps": 14, "percent_of_heat": 9.1}, {"branch": 2, "at": "q = (1/5, 1/5, 0)", "equivalent_wavevectors": 4, "frequency_cm-1": 46, "speed_km_per_s": 4.8, "lifetime_ps": 30, "percent_of_heat": 5.5}, {"branch": 3, "at": "q = (0, 0, 1/5)", "equivalent_wavevectors": 2, "frequency_cm-1": 55, "speed_km_per_s": 8.2, "lifetime_ps": 17, "percent_of_heat": 5.3}, {"branch": 3, "at": "q = (1/5, 0, 1/5)", "equivalent_wavevectors": 8, "frequency_cm-1": 72, "speed_km_per_s": 7.5, "lifetime_ps": 5.2, "percent_of_heat": 4.6}, {"branch": 2, "at": "q = (1/5, 1/5, 1/5)", "equivalent_wavevectors": 8, "frequency_cm-1": 52, "speed_km_per_s": 4.4, "lifetime_ps": 12, "percent_of_heat": 3.3}, {"branch": 1, "at": "q = (1/5, 1/5, 1/5)", "equivalent_wavevectors": 8, "frequency_cm-1": 52, "speed_km_per_s": 4.4, "lifetime_ps": 11, "percent_of_heat": 3.0}, {"branch": 2, "at": "q = (1/5, 0, 0)", "equivalent_wavevectors": 4, "frequency_cm-1": 27, "speed_km_per_s": 4.0, "lifetime_ps": 17, "percent_of_heat": 2.5}], "heat_capacity_weighted_anharmonic_linewidth_percent_of_frequency": 5.8, "cubic_forces_at_classical_thermal_displacements_percent_of_harmonic": 16, "four_phonon_percent_of_heat_carrying_phonons_scattering": 9, "tunnelling_percent_of_conductivity": 35}, "ground_state": {"method": "r²SCAN", "program": "dft", "energy_above_hull_meV_per_atom": 1, "magnetic_order": "none"}, "notes_on_the_results": {"notes": ["The conductivity would be 6% higher without four-phonon scattering, and unchanged in the relaxation-time approximation.", "Our own correction for the longest sound waves, which phono3py's mesh samples poorly, gives 13% of the conductivity.", "The grains' walls are taken to scatter every phonon. The conductivity in grains includes 1.3 W/(m K) of tunnelling, which was calculated again with the walls' scattering added to the modes' widths. The values by axis within one grain include tunnelling.", "Tunnelling isn't calculated again for the mean values without four-phonon scattering and with one isotope of each element, but is held at 1.3 W/(m K).", "By the fitted force constants, the lowest optical mode at Γ is 132 cm⁻¹, with 63% of its kinetic energy on Zr (31% on Zr3 and 18% on Zr4) and 36% on O (27% on O3); and the lowest mode of the waves that double the cell, at q = (1/2, 1/2, 0), is 85 cm⁻¹, moving the atoms mostly along c, with 82% of its kinetic energy on Zr (40% on Zr4 and 24% on Zr3) and 12% on O. A mode can be low because its atoms are heavy, so these shares needn't show which atom is held most loosely.", "At 600 K its phonons are strongly damped. Heat then also shifts their frequencies, which is left out, and can change the value by a third or more.", "A separate calculation of its harmonic spectrum, by frozen waves, found no imaginary mode at its own wavevectors.", "The remaining notes are on the crystal's structure and ground state.", "Learned potentials relaxed some other structures of this formula and put them higher, and DFT didn't calculate them, so one may still be lower."]}, "run_times": {"this_property": ["Drawing of randomly displaced supercells: 4 s on 4 vCPUs (AMD EPYC).", "r²SCAN single point, 40 runs: from 13 s (132 atoms, 2 k-points) to 57 s (220 atoms, 4 k-points) on 16 vCPUs (AMD EPYC), summing to 20 min.", "r²SCAN DFPT permittivity and Born charges with their ground state (44 atoms, 3×3×3 k-mesh, further k-points of its own for the field's response): 22 s on 16 vCPUs (AMD EPYC).", "phono3py and FourPhonon, phonon Boltzmann transport with three-phonon scattering and randomly sampled four-phonon processes, after a fit of force constants to given forces (44 atoms, 250 three-phonon q-points): 8.7 min on 16 vCPUs (Intel Xeon).", "Together these used 7.7 vCPU-hours."]}}